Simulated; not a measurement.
{"formula": "K2MgSnO4", "space_group": "I-4", "property": "relaxed structure and formation energy", "method": {"name": "r²SCAN", "program": "dft", "known_error": "On oxides and halides in our tests, it missed measured formation enthalpies by 0.07 eV per atom and volumes by 1% on average. Its competing phases and elements may have used any of our builds. Put on one zero, their energies agreed within 0.13 meV per atom in nine of ten, but about one magnetic run in fifty ended in another state."}, "notes": ["The values with spin–orbit coupling rest on a further run, with no atom moved. All the others leave it out.", "The hull is built from a list of measured and predicted phases of these elements, in the same method. Most of those were relaxed by a learned potential and then loosely by DFT, which in a few left the potential's cell as it was.", "A label such as K1 counts that element's sites, in the structure's order.", "The formation energy is relative to bcc K, hcp Mg, grey Sn and O₂ molecules.", "Our list of phases has no other structure of this formula, so none was compared.", "The gap in r²SCAN is typically 20 to 30% too narrow, by our tests."], "structure": {"cell": {"a": 5.841, "c": 7.895}, "sites": [["K", "2a", 0, 0, 0], ["K", "2c", 0, 0.5, 0.25], ["Mg", "2b", 0, 0, 0.5], ["Sn", "2d", 0, 0.5, 0.75], ["O", "8g", 0.1465, 0.2542, 0.6204]], "relaxed_in": "r²SCAN", "before_relaxation": {"source": "a calculated one, made by putting other elements into a structure from the Materials Project or the Crystallography Open Database and relaxing it with the learned potential PET-OMat", "space_group": "C2", "cell": {"a": 8.165, "b": 8.418, "c": 5.816, "beta": 134.41}, "sites": [["K", "2a", 0, 0, 0], ["K", "2b", 0, 0.7504, 0.5], ["Mg", "2a", 0, 0.5045, 0], ["Sn", "2b", 0, 0.2546, 0.5], ["O", "4c", 0.1455, 0.384, 0.3976], ["O", "4c", 0.2462, 0.1284, 0.8909]]}}, "values": {"formation_energy_eV_per_atom": -2.031, "energy_above_hull_meV_per_atom": 48, "cohesive_energy_eV_per_atom": 4.29, "band_gap_eV": 3.4, "gap_is_direct": false, "least_direct_gap_eV": 3.42, "density_g_per_cm3": 3.52, "volume_Å3_per_atom": 16.83, "magnetic_order": "none", "formation_energy_with_spin_orbit_eV_per_atom": -2.029, "band_gap_with_spin_orbit_eV": 3.4, "least_direct_gap_with_spin_orbit_eV": 3.42, "dimensions_of_bonding": 3, "is_polar": false, "nearest_neighbours_Å": {"Mg–O": 1.96, "Sn–O": 1.96, "K–O": 2.69}, "neighbours": {"K1": "8 O (4 at 2.69 and 4 at 3.45 Å)", "K2": "8 O (4 at 2.74 and 4 at 3.37 Å)", "Mg": "4 O at 1.96 Å [MgO₄ tetrahedron, angles 104 to 122°]", "Sn": "4 O at 1.96 Å [SnO₄ tetrahedron, angles 106 to 117°]", "O": "1 Sn at 1.96 Å, 1 Mg at 1.96 Å and 4 K (2 at 2.69 to 2.74 and 2 at 3.37 to 3.45 Å)"}, "shortest_distances_of_other_pairs_Å": {"K–K": 3.52, "K–Mg": 3.52, "K–Sn": 3.52, "Mg–Sn": 3.52}, "lowest_mixture_of_other_formulas": [{"formula": "K2SnO3", "space_group": "Pnma", "share_of_atoms": 0.75, "formation_energy_eV_per_atom": -1.781, "structure_is_from": "the Materials Project"}, {"formula": "MgO", "space_group": "Fm-3m", "share_of_atoms": 0.25, "formation_energy_eV_per_atom": -2.973, "structure_is_from": "the Materials Project"}], "energy_above_that_mixture_meV_per_atom": 48}, "notes_on_the_results": {"notes": ["DFT reaches this structure both by itself and after a learned potential has taken the relaxation's first steps. No distortion of lower symmetry was looked for, except any that an order of spins or orbitals brings, so the crystal may be unstable against one.", "The crystal's relaxation began in space group C2 with 8 atoms in the primitive cell, and ended within 0.03 Å of the higher symmetry of space group I-4.", "Through its 4 O, Mg shares corners with 4 Sn. Through its 4 O, Sn shares corners with 4 Mg. That count leaves out K.", "No moments survive from a start with parallel spins.", "The band gap is indirect, from a point near k = (0.2, 0.12, 0) to Γ. At their nearest, the two edges' k-points lie 0.26 Å⁻¹ apart. The least direct gap lies at Γ. Here k is in the reciprocal axes of the conventional cell."]}, "run_times": {"relaxation_and_ground_state": ["r²SCAN single point, 3 runs (8 atoms): from 7 s (48 k-points) to 16 s (4×4×4 k-mesh, spin-polarised) on 4 vCPUs (Intel Xeon), summing to 31 s.", "r²SCAN relaxation, 3 runs (8 atoms): from 7 s (48 k-points, 5 steps) to 24 s (4×4×4 k-mesh, 7 steps) on 4 vCPUs (Intel Xeon 6975P-C), summing to 49 s.", "r²SCAN single point with band energies, 3 runs (8 atoms, 4×4×4 k-mesh): from 7 s (bands at 33 k-points) to 13 s (bands at 130 k-points) on 4 vCPUs (Intel Xeon 6975P-C), summing to 28 s.", "r²SCAN+SOC single point with band energies (8 atoms, 48 k-points, bands at 13 k-points): 11 s on 4 vCPUs (Intel Xeon 6975P-C).", "Together these used 7.9 vCPU-minutes."]}}